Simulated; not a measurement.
{"series": "The Al–Sr system: Hall coefficients", "what_changes": "the structure, and the share of Sr where the formulas differ", "about": "These values are gathered from the members' own records, and the series may have further members that aren't given here. A pair of members is compared in the methods that have both. The methods disagree on it if two put it in opposite orders, each by more than any stated margin, and it's otherwise too close to tell if one is within that margin. Signs are counted likewise. A percentage is null where the mean size is within the margin. Agreement between methods doesn't show that they're right.", "quantities": [{"quantity": "the mean weak-field Hall coefficient at 295 K, for equal mean free paths, in 1e-10 m³/C", "methods_and_checks": ["Plane-wave PAW DFT, on perfect crystals at zero pressure, some of which may really be disordered, or stable only at another pressure or temperature. The main method is r²SCAN. Every method takes the main one's 0 K lattice. The transport is semiclassical, and the scattering isn't calculated: all states are assumed to have equal paths. The mean is a third of the Hall tensor's trace, and is negative for electrons. Our Hall coefficients missed their lab check, which was fixed beforehand for equal paths. In 15 nonmagnetic compounds at room temperature, two of them silicides and none an aluminide, the main method's differed from the measured ones by a median 59%, with one sign wrong, and 5 of 14 elements' signs were wrong too. For equal times the compounds' differed by 57%, with no sign wrong. With the phonons' own scattering they differed by 39%, with no sign wrong, in the 14 that gave a value. Most of the measurements are of films or were read off figures, and three doubtful ones were left out. Other studies of three of our worst misses, which we looked for only afterwards, differ from those used by up to tenfold and lie nearer to ours, so these figures may overstate our errors up to twofold."], "members": [{"member": "SrAl2 (Fd-3m)", "note": "In HSE06 the program warned of a possible lower state, with a gap or unpaired spins, though true metals can get that warning too. None was searched for.", "r²SCAN": 4.03, "PBEsol": 3.98, "LAK": 4.0, "HSE06": 3.95, "r²SCAN with spin–orbit coupling": 4.03}, {"member": "SrAl2 (Imma)", "note": "For a field along at least one axis, the Hall coefficient's sign depends on the scattering. In r²SCAN its bands' parts of the mean Hall coefficient for equal paths nearly cancel, so unequal scattering could change even its sign. In r²SCAN its ρλ differs 2.4-fold between directions, so a polycrystal's Hall coefficient can lie far from this mean.", "r²SCAN": 3.95, "PBEsol": -3.72, "LAK": 8.7, "HSE06": 11.1, "r²SCAN with spin–orbit coupling": 3.92}, {"member": "Sr5Al9 (R-3m)", "note": "In r²SCAN its ρλ differs 4.6-fold between directions, so a polycrystal's Hall coefficient can lie far from this mean.", "r²SCAN": 5.2, "PBEsol": 3.52, "LAK": 6.29, "HSE06": 6.16, "r²SCAN with spin–orbit coupling": 5.21}], "agreement": {"margin": 0.05, "all methods": {"on_each_member's_sign": {"agree": 2, "disagree": 1}, "on_each_pair's_order": {"agree": 0, "disagree": 3}}, "PBEsol against r²SCAN": {"on_each_member's_sign": {"agree": 2, "disagree": 1}, "on_each_pair's_order": {"agree": 2, "disagree": 1}, "mean_difference": -3.13, "mean_absolute_difference_as_percent_of_the_mean_size": 71.3, "mean_absolute_difference_in_changes_between_members_as_percent_of_their_mean_size": 609.6}, "LAK against r²SCAN": {"on_each_member's_sign": {"agree": 3, "disagree": 0}, "on_each_pair's_order": {"agree": 1, "disagree": 2}, "mean_difference": 1.94, "mean_absolute_difference_as_percent_of_the_mean_size": 44.5, "mean_absolute_difference_in_changes_between_members_as_percent_of_their_mean_size": 382.4}, "HSE06 against r²SCAN": {"on_each_member's_sign": {"agree": 3, "disagree": 0}, "on_each_pair's_order": {"agree": 1, "disagree": 2}, "mean_difference": 2.68, "mean_absolute_difference_as_percent_of_the_mean_size": 62.1, "mean_absolute_difference_in_changes_between_members_as_percent_of_their_mean_size": 578.4}, "r²SCAN with spin–orbit coupling against r²SCAN": {"on_each_member's_sign": {"agree": 3, "disagree": 0}, "on_each_pair's_order": {"agree": 3, "disagree": 0}, "mean_difference": -0.00667, "mean_absolute_difference_as_percent_of_the_mean_size": 0.3, "mean_absolute_difference_in_changes_between_members_as_percent_of_their_mean_size": 3.2}}}, {"quantity": "the mean weak-field Hall coefficient at 295 K, for equal relaxation times, in 1e-10 m³/C", "methods_and_checks": ["Plane-wave PAW DFT, on perfect crystals at zero pressure, some of which may really be disordered, or stable only at another pressure or temperature. The main method is r²SCAN. Every method takes the main one's 0 K lattice. The transport is semiclassical, and the scattering isn't calculated: all states are assumed to have equal times. The mean is a third of the Hall tensor's trace, and is negative for electrons. Our Hall coefficients missed their lab check, which was fixed beforehand for equal paths. In 15 nonmagnetic compounds at room temperature, two of them silicides and none an aluminide, the main method's differed from the measured ones by a median 59%, with one sign wrong, and 5 of 14 elements' signs were wrong too. For equal times the compounds' differed by 57%, with no sign wrong. With the phonons' own scattering they differed by 39%, with no sign wrong, in the 14 that gave a value. Most of the measurements are of films or were read off figures, and three doubtful ones were left out. Other studies of three of our worst misses, which we looked for only afterwards, differ from those used by up to tenfold and lie nearer to ours, so these figures may overstate our errors up to twofold."], "members": [{"member": "SrAl2 (Fd-3m)", "note": "In HSE06 the program warned of a possible lower state, with a gap or unpaired spins, though true metals can get that warning too. None was searched for.", "r²SCAN": 2.39, "PBEsol": 2.17, "LAK": 2.41, "HSE06": 2.33, "r²SCAN with spin–orbit coupling": 2.38}, {"member": "SrAl2 (Imma)", "note": "For a field along at least one axis, the Hall coefficient's sign depends on the scattering. In r²SCAN its bands' parts of the mean Hall coefficient for equal paths nearly cancel, so unequal scattering could change even its sign. In r²SCAN its ρλ differs 2.4-fold between directions, so a polycrystal's Hall coefficient can lie far from this mean.", "r²SCAN": 12.6, "PBEsol": 5.6, "LAK": 18.1, "HSE06": 12.8, "r²SCAN with spin–orbit coupling": 12.6}, {"member": "Sr5Al9 (R-3m)", "note": "In r²SCAN its ρλ differs 4.6-fold between directions, so a polycrystal's Hall coefficient can lie far from this mean.", "r²SCAN": 5.4, "PBEsol": 4.27, "LAK": 5.98, "HSE06": 5.77, "r²SCAN with spin–orbit coupling": 5.43}], "agreement": {"margin": 0.05, "all methods": {"on_each_member's_sign": {"agree": 3, "disagree": 0}, "on_each_pair's_order": {"agree": 3, "disagree": 0}}, "PBEsol against r²SCAN": {"on_each_member's_sign": {"agree": 3, "disagree": 0}, "on_each_pair's_order": {"agree": 3, "disagree": 0}, "mean_difference": -2.78, "mean_absolute_difference_as_percent_of_the_mean_size": 41.0, "mean_absolute_difference_in_changes_between_members_as_percent_of_their_mean_size": 66.4}, "LAK against r²SCAN": {"on_each_member's_sign": {"agree": 3, "disagree": 0}, "on_each_pair's_order": {"agree": 3, "disagree": 0}, "mean_difference": 2.03, "mean_absolute_difference_as_percent_of_the_mean_size": 29.9, "mean_absolute_difference_in_changes_between_members_as_percent_of_their_mean_size": 53.7}, "HSE06 against r²SCAN": {"on_each_member's_sign": {"agree": 3, "disagree": 0}, "on_each_pair's_order": {"agree": 3, "disagree": 0}, "mean_difference": 0.17, "mean_absolute_difference_as_percent_of_the_mean_size": 3.1, "mean_absolute_difference_in_changes_between_members_as_percent_of_their_mean_size": 4.2}, "r²SCAN with spin–orbit coupling against r²SCAN": {"on_each_member's_sign": {"agree": 3, "disagree": 0}, "on_each_pair's_order": {"agree": 3, "disagree": 0}, "mean_difference": 0.00667, "mean_absolute_difference_as_percent_of_the_mean_size": 0.2, "mean_absolute_difference_in_changes_between_members_as_percent_of_their_mean_size": 0.4}}}, {"quantity": "the transverse magnetoresistance at 295 K, in 10 T and for a path of 10 nm, in %", "methods_and_checks": ["Plane-wave PAW DFT, on perfect crystals at zero pressure, some of which may really be disordered, or stable only at another pressure or temperature. The main method is r²SCAN. Every method takes the main one's 0 K lattice. The transport is semiclassical, and the scattering isn't calculated: all states are assumed to have equal paths. It's a mean over three axes at right angles, and has no lab check."], "members": [{"member": "SrAl2 (Fd-3m)", "note": "In HSE06 the program warned of a possible lower state, with a gap or unpaired spins, though true metals can get that warning too. None was searched for.", "r²SCAN": 1.3, "PBEsol": 1.4, "LAK": 1.3, "HSE06": 1.3, "r²SCAN with spin–orbit coupling": 1.3}, {"member": "SrAl2 (Imma)", "r²SCAN": 2.5, "PBEsol": 2.6, "LAK": 2.5, "HSE06": 2.3, "r²SCAN with spin–orbit coupling": 2.5}, {"member": "Sr5Al9 (R-3m)", "r²SCAN": 3.6, "PBEsol": 3.8, "LAK": 3.8, "HSE06": 3.9, "r²SCAN with spin–orbit coupling": 3.5}], "agreement": {"margin": 0.01, "all methods": {"on_each_member's_sign": {"agree": 3, "disagree": 0}, "on_each_pair's_order": {"agree": 3, "disagree": 0}}, "PBEsol against r²SCAN": {"on_each_member's_sign": {"agree": 3, "disagree": 0}, "on_each_pair's_order": {"agree": 3, "disagree": 0}, "mean_difference": 0.133, "mean_absolute_difference_as_percent_of_the_mean_size": 5.4, "mean_absolute_difference_in_changes_between_members_as_percent_of_their_mean_size": 4.3}, "LAK against r²SCAN": {"on_each_member's_sign": {"agree": 3, "disagree": 0}, "on_each_pair's_order": {"agree": 3, "disagree": 0}, "mean_difference": 0.0667, "mean_absolute_difference_as_percent_of_the_mean_size": 2.7, "mean_absolute_difference_in_changes_between_members_as_percent_of_their_mean_size": 8.7}, "HSE06 against r²SCAN": {"on_each_member's_sign": {"agree": 3, "disagree": 0}, "on_each_pair's_order": {"agree": 3, "disagree": 0}, "mean_difference": 0.0333, "mean_absolute_difference_as_percent_of_the_mean_size": 6.8, "mean_absolute_difference_in_changes_between_members_as_percent_of_their_mean_size": 21.7}, "r²SCAN with spin–orbit coupling against r²SCAN": {"on_each_member's_sign": {"agree": 3, "disagree": 0}, "on_each_pair's_order": {"agree": 3, "disagree": 0}, "mean_difference": -0.0333, "mean_absolute_difference_as_percent_of_the_mean_size": 1.4, "mean_absolute_difference_in_changes_between_members_as_percent_of_their_mean_size": 4.3}}}]}